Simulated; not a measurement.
{"step": "HfCl* + H* → Hf* + HCl*", "face": "HfN(100)", "about": "Part of a network of reactions for the thermal atomic layer deposition of HfN on itself. The slab was cut from the crystal at rev-vdW-DF2's lattice (a = 4.529 Å), and is 6.9 Å thick, with its lowest 50% of atoms held and Hf and N outermost. In rev-vdW-DF2 it had the lowest surface energy of 6 endings with the film's own formula, of 6 low-index faces that aren't polar, each in its smallest cell. In rev-vdW-DF2's tests of this slab with Cl, CO and an adatom, a finer k-mesh than the energies' moved an energy of adsorption by up to 0.02 eV (1.1%), a wider cell (where the site was the same) by 0.01 eV (0.6%), and more held layers by 0.07 eV (3.0%), where the percentages are of those energies' mean size. Its low work function can bring the program's warning of density in the vacuum, but 7.5 Å more vacuum moved the energies of NH₃, NH₂ and Br by at most 0.001 eV (0.1% of their binding). Vibrations are taken on a rigid slab, so by the reduced mass the stretch of a bond to one of its N, other than H's, can be a quarter or more too low.", "method": "Plane-wave PAW DFT in our DFT code. rev-vdW-DF2 made the structures and vibrations, from starts that learned potentials proposed, and r²SCAN+rVV10, optB88-vdW and RPBE are single points on those structures. optB88-vdW is close kin to rev-vdW-DF2, so their agreement shows little, and RPBE has no dispersion, so it binds large fragments too weakly. A star marks what is adsorbed. Each fragment is alone in its cell on a clean face, where a film that grows is crowded and rough. Energies are electronic, with no zero-point energy unless they say so. The slab is Hf40N40, with its lowest 40 atoms held, in a cell of 1.03 nm² by 25 Å, with a dipole correction. Its k-mesh is 2×2 shifted for structures and 3×3 for energies, which are extrapolated from a Gaussian smearing of 0.2 eV. Each energy had a search for lower electronic states. rev-vdW-DF2's also tested for a magnet, and the other methods have spin only where it found one. Wavenumbers are with the slab held still, so by the reduced mass the stretch of a bond to one of its atoms is too low, by up to about half where that atom is much the lighter. Reactants and products are each at their lowest found, and apart, from runs that aren't among those timed here. Atoms count as bonded within 1.22 times the sum of their covalent radii plus 0.1 Å, and hollows of different stacking aren't told apart.", "search": "The learned potential PET-MAD began 36 scans and 80 guesses with the bonds half made, and refined the lowest. Another learned potential climbed from 32 copies of the lowest tops. DFT tried 1 of the lowest paths, and a lower one may exist. Moves between sites and conformers are taken to be faster than the step. One calculator jumped between all these structures, which is the likely cause of any warning on its trajectory's energy.", "known_errors": ["Against 15 barriers of small molecules on Ru, Rh, Ir and NiAl, derived from measurements (three are those of functionals that match molecular beams, one of them RPBE), the mean absolute error was 0.41 eV (46% of the mean size) in rev-vdW-DF2, 0.50 (55%) in r²SCAN+rVV10, 0.35 (39%) in optB88-vdW and 0.16 (18%) in RPBE. On average rev-vdW-DF2 put the 7 from the gas 0.56 eV (77%) too low, the 5 splittings on the surface 0.29 eV (31%) too low and the 3 recombinations 0.28 eV (22%) too high. In rev-vdW-DF2, 29 differences between them of over 0.2 eV (0.87 on average) were 58% off, and 86% had the right sign. So rev-vdW-DF2 missed our pass mark (0.2 eV and 25%, with differences under 50% off and 85% right in sign). RPBE met it. Trends between faces are barely tested. No measured case had a halogen, a precursor or a large ligand, or was on Mo or a silicide.", "In all 26 whole reactions that were checked against tabulated enthalpies (of metal halides, carbonyls and RuO₄), all four methods put the way from the gaseous precursor to the film too far uphill, by a mean 1.6 to 1.9 eV a molecule (47% to 57% of the mean size). Their spread doesn't show this error, and how it's shared among the steps is unknown.", "A random 162 steps were searched again on PET-MAD alone, about three times as hard and from another seed. In rev-vdW-DF2 its top was over 0.1 eV lower (about 14% of a typical barrier) in 24, and that much higher in 11. Only 10 of the lower ones were converged saddles that lead to the products, and those were at most 0.5 eV lower.", "As a test of the program alone, VASP made r²SCAN+rVV10 single points on the same structures for 1099 steps of smaller fragments without spin. Its barriers differed from our DFT code's by a mean 0.004 eV (0.6% of their mean size), and by at most 0.03."], "outcome": "On the lowest proposed path DFT couldn't converge this step's saddle, so the barrier is only an estimate, which may be too high or too low. The top is no stationary point: DFT relaxed it with its reacting coordinates held where PET-MAD's path was highest, and with springs on any other bond within the adsorbate that was about to part. ", "in_rev-vdW-DF2": {"apart": {"HfCl*": "Hf to 4 Hf and 1 N; Cl to 1 Hf", "H*": "H to 1 Hf", "Hf*": "Hf to 4 Hf and 1 N"}, "at_the_top": {"bonds_to_the_slab_Å": {"Hf1–N(s)": [2.07], "Hf1–Hf(s)": [3.07, 3.07, 3.09, 3.09]}, "own_bonds_Å": {"Cl2–H3": 1.29}, "bader_charge_e": 0.15, "bader_charges_e": {"Hf1": 0.24, "Cl2": -0.34, "H3": 0.25}, "work_function_eV": {"clean": 2.87, "with_it": 2.53}, "d_band_centre_of_the_bonded_atoms_when_clean_eV": 1.44, "moment_of_the_cell_μB": 1.24, "largest_move_of_a_slab_atom_Å": 0.1, "wavenumbers_cm-1": "193i 127i 9i 16 47 67 67 146 2740", "structure_Å": "Hf1 0.00 0.00 1.99; Cl2 -3.28 -1.10 3.41; H3 -3.79 -1.28 4.58; Hf(s) -2.07 1.03 -0.05; Hf(s) 1.02 2.06 -0.05; Hf(s) 2.05 -1.04 -0.05; Hf(s) -1.04 -2.06 -0.06; N(s) -0.01 0.00 -0.08"}}, "notes": ["HCl* has no energy, as it relaxed to Cl* + H*."], "doubts": ["Some of these results are doubtful; see the notes after them."], "notes_on_the_results": {"doubts": ["No minimum was found for HCl on this face, so the barrier leaves out the products. With HCl as a gas they lie 3.43 eV above the reactants in rev-vdW-DF2, and 0.19 eV above this top, so freeing it takes at least that much more.", "The minimum just before the top, with the reactants side by side, lies 0.98 eV below them apart, so the barrier from there is that much higher."]}, "run_times": ["a search for a fragment's poses with the learned potential PET-MAD (82 atoms): 126 s on 16 vCPUs (AMD EPYC).", "a search for a step's saddles with the learned potential PET-MAD (83 atoms): 2,914 s on 16 vCPUs (Intel Xeon).", "rev-vdW-DF2 search for a saddle and its ends in our DFT code, with the learned potential PET-MAD choosing the steps, 2 runs (83 atoms): 1,907 to 13,015 s each on 16 vCPUs (AMD EPYC).", "rev-vdW-DF2 relaxation of a slab in our DFT code (80 atoms): 41 s on 16 vCPUs (AMD EPYC).", "rev-vdW-DF2 single point on a slab in our DFT code, with a search for lower electronic states, 3 runs (80 to 83 atoms): 50 to 1,008 s each on 16 vCPUs (AMD EPYC, Intel Xeon).", "r²SCAN+rVV10 single point on a slab in our DFT code, with a search for lower electronic states, 2 runs (80 to 83 atoms): 185 to 776 s each on 16 vCPUs (AMD EPYC).", "optB88-vdW single point on a slab in our DFT code, with a search for lower electronic states, 2 runs (80 to 83 atoms): 68 to 825 s each on 16 vCPUs (AMD EPYC, Intel Xeon).", "RPBE single point on a slab in our DFT code, with a search for lower electronic states, 2 runs (80 to 83 atoms): 60 to 605 s each on 16 vCPUs (AMD EPYC).", "searches for saddles and their ends with a learned potential, and not DFT (83 atoms): 31 s on one shared H100.", "rev-vdW-DF2 force constants of an adsorbate by finite differences in our DFT code (83 atoms): 843 s on 16 vCPUs (Intel Xeon)."]}